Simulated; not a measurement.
{"formula": "La2Pt4CuSn3", "space_group": "P-4m2", "property": "optical response and colour of a metal", "method": {"name": "r²SCAN", "program": "dft", "known_error": "In our tests on 21 metals, its reflectance near 633 nm missed the measured one by 4 percentage points in the median, but by 19 to 28 in copper, TiN and AuAl₂, and in an earlier test by 38 in VN."}, "notes": ["The spectrum is that of independent particles, without local fields or spin–orbit coupling. The free electrons' damping isn't calculated, but taken as 0.1 eV. The transitions between bands are smeared by 0.1 eV, and their lifetimes, which would smooth peaks and dips, are left out.", "A reflectance is a flat surface's at normal incidence, and the colour is that of its mirror reflection in daylight. They and ε are means over polarisations. The film is free-standing and has that mean ε, and the sunlight is AM1.5G. The sphere is far smaller than the wavelength, and a value for a range is a mean over photon energy. The dip is the lowest clear local minimum from 390 to 750 nm, and its place is only rough.", "r²SCAN misplaces the f levels of La, so the transitions from or to them are unreliable.", "The lowest plasmon is taken as the first energy at which ε₁ rises through zero with an ε₂ under 2, or under 5 if that zero is sharp. The strongest peak of energy loss can lie far higher. Over 8 eV ε₁ often grazes zero, so the plasmon can be many eV wide, and another zero could have counted. Its energy hasn't been tested against measurement."], "values": {"unscreened_plasma_energy_of_free_electrons_eV": 4.02, "least_unscreened_plasma_energy_over_polarisations_eV": 2.61, "polarisation_of_plasmon_and_onset": "across c", "lowest_plasmon_eV": 12.4, "interband_onset_eV": null, "reflectance_percent": {"450 nm": 43, "550 nm": 51, "633 nm": 48, "650 nm": 48}, "permittivity_at_633_nm": {"ε1": 0.76, "ε2": 14}, "dip_in_reflectance": {"wavelength_nm": 400, "reflectance_percent": 34}, "interband_ε2": {"0.5 eV": 60, "0.75 eV": 46, "1 eV": 25, "1.25 eV": 21, "1.5 eV": 18, "2 eV": 15, "3 eV": 7.9, "5 eV": 7.5}, "colour_CIELAB": {"L*": 76, "a*": -3, "b*": 8, "C*": 8}, "sunlight_absorbed_by_an_opaque_piece_percent": 44, "daylight_through_a_10_nm_film_percent": 31, "width_of_hyperbolic_range_eV": 0.0, "absorption_of_a_small_sphere_in_water_um2_per_um3": {"400 to 700 nm": 21, "700 to 1350 nm": 7.3}, "mean_interband_ε2_from_800_to_2500_nm": 32}, "structure": {"cell": {"a": 4.524, "c": 10.635}, "sites": [["La", "2g", 0, 0.5, 0.2601], ["Pt", "1a", 0, 0, 0], ["Pt", "1b", 0.5, 0.5, 0], ["Pt", "2g", 0, 0.5, 0.6247], ["Cu", "1c", 0.5, 0.5, 0.5], ["Sn", "1d", 0, 0, 0.5], ["Sn", "2g", 0, 0.5, 0.8684]], "relaxed_in": "r²SCAN", "starting_structure": "a calculated one from the Alexandria database"}, "ground_state": {"method": "r²SCAN", "program": "dft", "energy_above_hull_meV_per_atom": 54, "magnetic_order": "none"}, "notes_on_the_results": {"notes": ["The free electrons' plasma energy is 4.02 eV (4.6 across c and 2.6 along c). The plasmon is given for light polarised across c, where the crystal conducts best. That polarisation's ε₁ first rises through zero at 1.65 eV, but with an ε₂ of 14 that is too damped to count as a plasmon. The lowest zero that is sharp, or has little loss, is the plasmon at 12.40 eV.", "Up to 8 eV, the mean ε₂ of the transitions between bands has a local peak of 11 at 3.8 eV. For light polarised across c, the ε₂ of the transitions between bands is already over 1 at 0.3 eV, the lowest energy that is looked at, so no onset is given. A clear window, in which it stays under 1 just above the plasmon, is looked for only where the plasmon lies under 5 eV.", "At 633 nm, by axis, ε is 2.3 + 15i across c and −2.3 + 12i along c. Depending on the polarisation, it reflects 47% across c and 50% along c, a contrast of 3 points.", "Between 0.5 and 5 eV, a small sphere of it in water absorbs with its most prominent peak at 2.91 eV, where its cross-section for each volume is 30 μm² per μm³ and ε is 0.39 + 7.9i for the polarisation that absorbs most. By 5 eV that cross-section has risen further, to 65. The sphere's plasmon needs ε₁ near −3.5 and a small ε₂.", "From 1.65 eV to 2.11 eV, ε₁ is negative for one polarisation and positive for another, and that is the widest of several such stretches. But to count as hyperbolic it has to be larger in size than ε₂ in both, and no such range is 0.05 eV wide. Within that stretch it comes nearest at 1.98 eV, where ε is 2.5 + 16i across c and −2.1 + 12i along c."]}, "run_times": {"this_property": ["r²SCAN single point with independent-particle optics (10 atoms, 294 k-points, 147-point k-mesh for the optics, 187 bands, k·p interpolation between the k-points): 2.2 min on 4 vCPUs (AMD EPYC)."]}}